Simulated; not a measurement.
{"formula": "HfW2Mn9", "space_group": "R-3m", "property": "a calculation that gave no result", "of": {"calculation": "magnetocrystalline anisotropy", "settings": {"functional": "r2SCAN", "self-consistent": false}}, "method": {"name": "magnetocrystalline anisotropy, for the crystal as relaxed in r²SCAN", "program": "dft"}, "notes": ["The remaining notes are on the crystal's structure and ground state.", "r²SCAN can give a metal moments that are too large, or that the real one lacks, and can choose the wrong order.", "r²SCAN's large moments on Mn made several metals' volumes over 5% too large in our tests."], "caution": "The crystal's structure or ground state is in some doubt; see the notes after the results.", "structure": {"cell": {"a": 4.898, "c": 23.813}, "sites": [["Hf", "3a", 0, 0, 0], ["W", "6c", 0, 0, 0.1434], ["Mn", "3b", 0, 0, 0.5], ["Mn", "6c", 0, 0, 0.3373], ["Mn", "18h", 0.1614, 0.8386, 0.2464]], "relaxed_in": "r²SCAN", "starting_structure": "a calculated one from the Alexandria database"}, "ground_state": {"method": "r²SCAN", "program": "dft", "energy_above_hull_meV_per_atom": 168, "magnetic_order": "antiferromagnetic", "kind_of_order_is_decided_in_this_method": false}, "notes_on_the_results": {"notes": ["The anisotropy is not settled, since the spins' response to spin–orbit coupling comes out unstable. An unstable response may be the method's fault, or the calculated collinear order may be no minimum.", "The remaining notes are on the crystal's structure and ground state.", "The magnetic order is undecided, since the lowest states are too close to rank with confidence.", "In its magnetic order, a distortion strains the crystal by up to 0.9% and shifts atoms by up to 0.07 Å, which is averaged out in the structure that is given."]}, "run_times": {"this_calculation": ["r²SCAN single point with force-theorem magnetic anisotropy, stopped by an error, 3 runs (24 atoms, 128 k-points, spin-polarised): 5.0 to 5.8 min each on 16 vCPUs, summing to 16 min."]}}